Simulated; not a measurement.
{"formula": "LiMgBi", "space_group": "F-43m", "property": "lattice thermal conductivity", "of": {"temperature_K": 600}, "method": {"name": "the phonons' Boltzmann equation with three-phonon, four-phonon and isotope scattering, and wave-like tunnelling between branches, on forces from r²SCAN+rVV10", "program": "The DFT code, phono3py 4.13 and FourPhonon 1.3, with our own scripts for the force constants", "known_error": "In our tests near 300 K, some in PBEsol, crystals that were too anharmonic for this method or had imaginary modes came out at 0.3 to 4 times the measured value."}, "notes": ["The crystal is taken as perfectly ordered, and any mixing of its elements on one kind of site, as in a solid solution, would usually lower the conductivity, and greatly if their masses differ widely.", "Wavevectors q are in the reciprocal axes of the conventional cell.", "The vibrations are calculated without spin–orbit coupling, which can shift them with such heavy atoms.", "The remaining notes are on the crystal's structure and ground state.", "The ground state's two gaps alone don't show whether spin–orbit coupling has inverted the bands.", "Without spin–orbit coupling, the gap in r²SCAN+rVV10 of a compound of Pb, Bi or Po can be far wider than the real one, as it is in PbTe and Bi₂Te₃.", "With spin–orbit coupling a gap in r²SCAN+rVV10 is usually too narrow, unless the bands are inverted, so it needn't be nearer the real one than the gap without."], "caution": "Some of these results are doubtful; see the notes after them.", "structure": {"cell": {"a": 6.751}, "sites": [["Li", "4a", 0, 0, 0], ["Mg", "4b", 0.5, 0.5, 0.5], ["Bi", "4c", 0.25, 0.25, 0.25]], "relaxed_in": "r²SCAN+rVV10", "starting_structure": "a calculated one from the Materials Project"}, "values": {"conductivity_W_per_m_K": null}, "measured": ["The measured thermal conductivity of the lattice is 5.2 W/(m K), at 300 K, by a four-probe thermal transport measurement, on a single crystal (OuYang et al., Chinese Physics B, 2021).", "Defects scatter too, so a real sample's value tends to lie below a perfect crystal's."], "ground_state": {"method": "r²SCAN+rVV10", "program": "dft", "energy_above_hull_meV_per_atom": 0, "magnetic_order": "none"}, "notes_on_the_results": {"notes": ["The conductivity isn't settled, since in displacements as large as thermal motion's at 600 K the cubic forces are 34.4% of the harmonic ones, and we trust force constants of the lattice at rest only up to 30%. Its phonons' widths are on average 5.4% of their frequencies. The fitted force constants give no imaginary phonon.", "The solution itself came to 3.27 W/(m K), as a mean over directions. That and the figures below may be far off, and count as no values. In our tests, crystals that were too anharmonic mostly came out at 0.4 to 0.9 times their measured conductivities, but CuI at 4 times. The force constants were fitted to the forces in 78 randomly displaced supercells, with Born charges found by perturbation theory with r²SCAN.", "The heat capacity is 1.59 MJ/(m³ K). In displacements as large as classical thermal motion's, the cubic forces are 34% of the harmonic ones. The strongest bonds set that figure, which says little of a loosely held atom. Over all the modes, most of which carry little heat, the phonons' widths are on average 5.4% of their frequencies, and would be 3.5% without four-phonon scattering. Four-phonon collisions make 18% of the scattering of those that carry the heat.", "Half of the heat is carried by phonons below 31 cm⁻¹, and nine tenths below 64, in a spectrum that reaches 337 and whose widest gap runs from 90 to 182. Half is carried by free paths of over 57 nm, in modes that hold 0.65% of the heat capacity. Half is carried by phonons that are faster than 2.0 km/s, and half by those that live longer than 24 ps. These medians follow whichever modes still carry the heat, so more scattering can raise them.", "By frequency, 28% of the heat is carried below 20 cm⁻¹, and from there, in steps of 10 cm⁻¹, the shares are 21, 11, 16, 10, 5 and 3%, with 5% above 80. By branch, counted from the lowest at each wavevector, the first 6 carry 27, 36, 35, 0, 1 and 1%, and the other 3 together 1%.", "These are the 8 modes with the largest shares of the heat on this mesh of 4,913 wavevectors, each with its number of equivalent wavevectors, its frequency, speed and lifetime, and their joint share: branch 3 at q = (1/17, 1/17, 1/17), ×8, 19 cm⁻¹, 3.7 km/s, 140 ps, 9.8%; branch 3 at q = (2/17, 0, 0), ×6, 20 cm⁻¹, 3.3 km/s, 120 ps, 4.9%; branch 2 at q = (3/17, 1/17, 1/17), ×24, 21 cm⁻¹, 2.0 km/s, 100 ps, 4.3%; branch 1 at q = (3/17, 1/17, 1/17), ×24, 21 cm⁻¹, 2.1 km/s, 84 ps, 3.8%; branch 2 at q = (1/17, 1/17, 1/17), ×8, 11 cm⁻¹, 2.0 km/s, 140 ps, 3.0%; branch 1 at q = (1/17, 1/17, 1/17), ×8, 11 cm⁻¹, 2.0 km/s, 140 ps, 3.0%; branch 3 at q = (2/17, 2/17, 0), ×12, 29 cm⁻¹, 3.3 km/s, 39 ps, 2.5%; branch 2 at q = (2/17, 2/17, 0), ×12, 19 cm⁻¹, 2.2 km/s, 86 ps, 2.5%. The modes nearest Γ also stand for the longer waves that the mesh misses, so their shares, and those of the lowest frequencies, depend on the mesh. The four-phonon rates are sampled at random, so the lifetime and share of a mode that is scattered mostly that way can be far off.", "It would be 23% higher without four-phonon scattering, the same with one isotope of each element, and 1% higher by relaxation times. Tunnelling between modes gives 3% of it, or 0.11 W/(m K), which is left out of the shares of the heat above. Our own correction for the longest sound waves, which phono3py's mesh samples poorly, gives 12% of the conductivity. In grains of 100 nm, whose walls scatter every phonon, it is 1.93 W/(m K), or 59% as much. Of the heat in those grains, tunnelling aside, half is carried below 45 cm⁻¹ and nine tenths below 76, and the lowest three branches carry 95%. Tunnelling isn't calculated again for the mean values without four-phonon scattering, with one isotope of each element and in grains, but is held at 0.11 W/(m K).", "By the fitted force constants, the lowest optical mode at Γ is 204 cm⁻¹, with 76% of its kinetic energy on Mg, 13% on Bi and 11% on Li; and the lowest mode of the waves that double the cell, at L, is 42 cm⁻¹, moving the atoms mostly across the wavevector, with 91% of its kinetic energy on Bi.", "At 600 K its phonons are strongly damped. Heat then also shifts their frequencies, which is left out, and can change the value by a third or more.", "A separate calculation of its harmonic spectrum, by frozen waves, found no imaginary mode at its own wavevectors."]}, "run_times": {"this_property": ["Drawing of randomly displaced supercells: 1 s on 4 vCPUs (Intel Xeon).", "r²SCAN+rVV10 single point, 42 runs: from 6 s (18 atoms, 24 k-points) to 17 s (30 atoms, 16 k-points) on 16 vCPUs (AMD EPYC), summing to 7.0 min.", "r²SCAN+rVV10 single point, 40 runs: from 11 s (24 atoms, 2×2×2 k-mesh) to 21 s (24 atoms, 12 k-points) on 4 vCPUs (AMD EPYC), summing to 10 min.", "r²SCAN DFPT permittivity and Born charges with their ground state (3 atoms, 7×7×7 k-mesh, 11×11×11 k-mesh for the density and further k-points of its own for the field's response): 21 s on 4 vCPUs (AMD EPYC).", "phono3py and FourPhonon, phonon Boltzmann transport with three-phonon scattering and randomly sampled four-phonon processes, after a fit of force constants to given forces (3 atoms, 4,913 three-phonon q-points): 96 s on 16 vCPUs (Intel Xeon).", "Together these used 3.0 vCPU-hours."]}}